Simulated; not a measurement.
{"formula": "Sb2Te2Se", "space_group": "R-3m", "property": "thermal expansion", "method": {"name": "the quasi-harmonic approximation to first order (Grüneisen's relation), by finite displacements in r²SCAN+rVV10", "program": "The DFT code for the forces and stresses, with our own scripts for the phonons and their sums", "known_error": "In our test of r²SCAN+rVV10 on four simple layered crystals, none of them a halide, a metal or a magnet, the mean coefficient was up to 15% from the measured one, and an axis's up to a third."}, "notes": ["The phonons are frozen waves at the 8 distinct wavevectors of a superlattice 16.8 Å across, in supercells of up to 20 atoms, with the crystal pulled and pushed by up to 0.8%. The modes that bend and part the layers lie in a small part of the zone, so our own scripts interpolate the force constants to a dense mesh, leaving out the long-range field of any polar mode.", "The modes and the stiffness are kept as at 0 K, so above 300 K a real crystal's coefficient usually rises further than these do.", "The full quasi-harmonic approximation, which lets the crystal soften as it swells, is no surer than the first order. Here the full approximation takes each frequency as a straight line in the strain. In our test on seven cubic crystals, a fifth to a third of its rise over the first-order value came from that simplification.", "The listed modes are at the volume of 0 K, and their Grüneisen parameters are for pressure from all sides. A single mode's is less sure than a group's, above all at a low frequency.", "Left out are defects, melting and other changes of phase, and any anharmonicity beyond the modes' shift with strain.", "A mean coefficient is over the directions, and at one temperature unless a range is named. The bulk moduli are Reuss's bound. Those at 0 and 300 K are the static lattice's at those temperatures' volumes, so they have only the softening that comes from swelling. The modes are grouped by frequency, and their Grüneisen parameters are weighted by heat capacity. Those, the thermal pressures and any compliances are at the volume of 0 K with zero-point motion, and the mean coefficient is the thermal pressure over three times the modulus there.", "Wavevectors q are in the reciprocal axes of the conventional cell.", "The values leave out spin–orbit coupling.", "The remaining notes are on the crystal's structure and ground state.", "The ground state's two gaps alone don't show whether spin–orbit coupling has inverted the bands.", "Without spin–orbit coupling, a narrow gap in r²SCAN+rVV10 of a compound of Sb, Te, Hg or Tl can be too wide as well as too narrow.", "With spin–orbit coupling a gap in r²SCAN+rVV10 is usually too narrow, unless the bands are inverted, so it needn't be nearer the real one than the gap without."], "caution": "Some of these results are doubtful; see the notes after them.", "values": {"mean_linear_expansion_at_300_K_1e-6_per_K": 15.6, "expansion_by_axis_at_300_K_1e-6_per_K": {"a": 16.0, "b": 16.0, "c": 14.6}, "thermal_pressure_by_axis_at_300_K_MPa_per_K": {"a": 1.9, "b": 1.9, "c": 1.1}, "compliances_at_0_K_per_TPa": {"S11 + S12": 12.0, "S13": -6.36, "S33": 36.6}, "mean_linear_expansion_by_temperature_1e-6_per_K": {"100 K": 13.9, "200 K": 15.3, "300 K": 15.6, "400 K": 15.6, "500 K": 15.7, "700 K": 15.7, "1000 K": 15.7, "1300 K": null}, "mean_linear_expansion_from_300_to_1000_K_1e-6_per_K": 15.7, "fully_quasi_harmonic_expansion_at_300_K_1e-6_per_K": 18.1, "mean_gruneisen_parameter_at_300_K": 1.02, "mean_frequency_by_third_of_the_modes_cm-1": {"lowest": 53, "middle": 92, "highest": 137}, "gruneisen_parameter_by_third_of_the_modes": {"lowest": 1.1, "middle": 1.5, "highest": 0.5}, "part_of_mean_expansion_by_third_of_the_modes_1e-6_per_K": {"lowest": 5.5, "middle": 7.7, "highest": 2.4}, "thermal_pressure_at_300_K_MPa_per_K": 1.3, "zero_point_swelling_percent_of_volume": 0.28, "volume_at_300_K_Å3_per_atom": 31.5, "density_at_300_K_g_per_cm3": 6.09, "static_bulk_modulus_GPa": 29, "bulk_modulus_at_0_K_GPa": 28, "bulk_modulus_at_300_K_GPa": 25, "heat_capacity_at_constant_pressure_at_300_K_J_per_K_mol_atoms": 24.8, "specific_heat_at_300_K_J_per_g_K": 0.215, "calculated_wavevectors": [{"at": "Γ", "modes_as_cm-1_and_gruneisen_parameter": [[44, 1.6], [44, 1.6], [70, 1.6], [74, 1.6], [74, 1.6], [118, 0.8], [118, 0.8], [122, 0.4], [122, 0.4], [135, 0.2], [166, 0.0], [184, 0.31]]}, {"at": "q = (0, 0, 3/2)", "modes_as_cm-1_and_gruneisen_parameter": [[16, 7.2], [16, 7.2], [26, 8.0], [42, 0.8], [42, 0.8], [63, 0.4], [89, 3.2], [89, 3.2], [115, 0.5], [115, 0.5], [123, 0.5], [123, 0.5], [139, 0.5], [182, 0.62], [184, 0.36]]}, {"at": "q = (0, 1/4, 1/2)", "modes_as_cm-1_and_gruneisen_parameter": [[35, 0.8], [38, 0.0], [49, 0.3], [52, 1.1], [67, 2.1], [74, 1.4], [78, 1.9], [81, 2.8], [108, 0.8], [115, 0.8], [121, 0.5], [130, 0.4], [142, 0.3], [152, 0.5], [164, 0.3]]}, {"at": "q = (1/4, 0, 1)", "modes_as_cm-1_and_gruneisen_parameter": [[37, 1.6], [40, 0.6], [48, 0.7], [51, 0.8], [70, 0.6], [71, 0.8], [78, 3.5], [80, 2.8], [110, 1.0], [115, 0.8], [121, 0.5], [131, 0.5], [141, 0.3], [151, 0.4], [165, 0.3]]}, {"at": "q = (1/2, 0, 1/2)", "modes_as_cm-1_and_gruneisen_parameter": [[44, 1.1], [54, -0.1], [60, 1.0], [63, 0.9], [73, 2.1], [75, 3.0], [82, 0.4], [82, 1.7], [108, 1.3], [112, 1.0], [114, 1.0], [118, 0.4], [126, 0.5], [140, 0.3], [167, 0.4]]}, {"at": "q = (0, 1/2, 1)", "modes_as_cm-1_and_gruneisen_parameter": [[46, 2.3], [56, 0.7], [57, 0.4], [61, 0.2], [74, 1.6], [78, 1.7], [82, 3.3], [84, 0.8], [103, 0.8], [114, 1.1], [115, 0.8], [119, 0.5], [127, 0.6], [142, 0.5], [167, 0.4]]}, {"at": "q = (1/4, 1/4, 0)", "modes_as_cm-1_and_gruneisen_parameter": [[49, 0.3], [51, 1.2], [65, 0.3], [66, 4.0], [70, 3.0], [73, 0.6], [79, 1.5], [81, 0.9], [105, 1.1], [119, 0.8], [121, 0.6], [124, 0.4], [132, 0.6], [135, 0.5], [149, 0.5]]}, {"at": "q = (1/4, 1/4, 3/2)", "modes_as_cm-1_and_gruneisen_parameter": [[49, 1.0], [51, 1.4], [66, 1.7], [66, 0.9], [70, 2.1], [74, 2.3], [75, 0.6], [83, 1.9], [106, 1.2], [120, 0.7], [121, 0.6], [125, 0.6], [131, 0.5], [138, 0.6], [149, 0.5]]}]}, "measured": ["The measured bulk modulus is 44 ± 2 GPa, with its pressure derivative fixed at 4, at room temperature, by x-ray diffraction under pressure (Zhao et al., Physical Chemistry Chemical Physics, 2017).", "Measured: volume 30.32 Å³/atom (302 K, diffraction)."], "structure": {"cell": {"a": 4.199, "c": 30.499}, "sites": [["Sb", "6c", 0, 0, 0.3919], ["Te", "6c", 0, 0, 0.218], ["Se", "3a", 0, 0, 0]], "relaxed_in": "r²SCAN+rVV10", "starting_structure": "a measured one from the Crystallography Open Database"}, "ground_state": {"method": "r²SCAN+rVV10", "program": "dft", "energy_above_hull_meV_per_atom": 0, "magnetic_order": "none"}, "notes_on_the_results": {"notes": ["As a check, a set that samples the zone more coarsely (the 4 distinct wavevectors of a superlattice 8.4 Å across, in supercells of up to 10 atoms) gives a mean coefficient of 16.0 × 10⁻⁶/K and a mean Grüneisen parameter of 1.05, both at 300 K. Along an axis the two sets' coefficients differ by up to 0.5 × 10⁻⁶/K.", "By 1300 K its length along an axis has changed by over 1.7%, beyond which this first-order theory isn't trusted. At face value, and if the crystal stays solid, its mean coefficient is 15.6 × 10⁻⁶/K at 1300 K, which isn't counted as a result.", "In the coarser set of wavevectors, the Grüneisen parameters of the groups of modes differ by up to 0.40, and their mean frequencies by up to 7%.", "Modes with a negative Grüneisen parameter cancel under 1% of what the rest adds to the mean coefficient. In the coarser set that share is 0%.", "In DFT the crystal has no imaginary mode at the wavevectors that were calculated for these numbers, at the volume that it has at rest. The electrons are smeared by 0.25 eV, which can hide an instability that comes from states near the Fermi level. The crystal is stable throughout the zone in the learned potentials PET-OMAD, PET-MAD and PET-OMat, on structures that the potentials relaxed and DFT didn't.", "A separate calculation of its harmonic spectrum, by frozen waves, found no imaginary mode at its own wavevectors.", "The remaining notes are on the crystal's structure and ground state.", "Learned potentials relaxed some other structures of this formula and put them higher, and DFT didn't calculate them, so one may still be lower."]}, "run_times": {"this_property": ["The learned potential PET-OMAD, relaxation, and quasi-harmonic phonons in supercells (5-atom unit cell): 50 s on 4 vCPUs (Intel Xeon).", "The learned potential PET-MAD, relaxation, and quasi-harmonic phonons in supercells (5-atom unit cell): 62 s on 4 vCPUs (AMD EPYC).", "The learned potential PET-OMat, relaxation, and quasi-harmonic phonons in supercells (5-atom unit cell): 52 s on 4 vCPUs (AMD EPYC).", "r²SCAN+rVV10 single point, 38 runs (5 atoms): from 21 s (722 k-points) to 28 s (192 k-points) on 4 vCPUs (AMD EPYC), summing to 16 min.", "r²SCAN+rVV10 single point, 184 runs: from 10 s (10 atoms, 96 k-points) to 43 s (20 atoms, 48 k-points) on 16 vCPUs, summing to 58 min.", "Together these used 17 vCPU-hours."]}}